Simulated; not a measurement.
{"formula": "Zn7P10", "space_group": "Fdd2", "property": "second-order optical susceptibility", "method": {"name": "r²SCAN perturbation theory to third order, for the electrons at low frequency with the ions held", "program": "The DFT code, with our own scripts for the figures over directions", "known_error": "In our tests on 17 crystals with gaps over 1.5 eV in r²SCAN, a main entry was typically 15% from the one measured with infrared light and at worst 3 times it, in NaNO₂, and small entries were far rougher."}, "notes": ["The response has local fields but no excitons, and keeps r²SCAN's own gap, which is about 1.8 eV on its k-mesh, though a mesh can miss the band edges.", "d is half of χ⁽²⁾, in Voigt's notation with x, y and z along a, b and c. Symmetry, and Kleinman's at low frequency, gives the entries that aren't listed, and all change sign in the inverted crystal.", "A powder's d is Kurtz and Perry's root mean square over orientations, which ignores phase matching. The largest d is a size, without its sign.", "The remaining notes are on the crystal's structure and ground state.", "The gap in r²SCAN is typically 20 to 30% too narrow, by our tests."], "values": {"powder_d_pm_per_V": 5.08, "largest_d_with_pump_and_harmonic_polarised_alike_pm_per_V": 8.81, "light_polarised_for_that_d": "along c", "d_pm_per_V": {"d33": 8.81, "d32": -4.27, "d31": 3.97}, "refractive_indices_for_light_polarised": {"along a": 3.382, "along b": 3.563, "along c": 3.459}, "miller_ratio_pm_per_V": 0.004}, "structure": {"cell": {"a": 21.507, "b": 26.074, "c": 4.36}, "sites": [["Zn", "8a", 0, 0, 0], ["Zn", "16b", 0.0002, 0.2019, 0.4709], ["Zn", "16b", 0.1117, 0.2896, 0.6666], ["Zn", "16b", 0.1204, 0.4226, 0.2698], ["P", "16b", 0.036, 0.1376, 0.821], ["P", "16b", 0.0416, 0.0611, 0.6375], ["P", "16b", 0.0439, 0.4402, 0.8615], ["P", "16b", 0.0497, 0.3696, 0.5967], ["P", "16b", 0.0798, 0.2482, 0.2149]], "relaxed_in": "r²SCAN", "starting_structure": "a calculated one from the Materials Cloud three-dimensional crystals database, as copied in the data set Massive Atomic Diversity"}, "ground_state": {"method": "r²SCAN", "program": "dft", "energy_above_hull_meV_per_atom": 71, "magnetic_order": "none"}, "notes_on_the_results": {"notes": ["Miller's ratio is the powder's d over the cube of the mean linear susceptibility. The run bounds its own numerical error at 0.11 pm/V in an entry of d."]}, "run_times": {"this_property": ["r²SCAN DFPT Raman tensors and χ⁽²⁾ with their ground state (34 atoms, 24 k-points, 81-point k-mesh for the density and further k-points of its own for the field's response): 17 min on 16 vCPUs (Intel Xeon)."]}}